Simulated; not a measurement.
{"title": "CH₃Cl breaking its C–Cl bond, on bare hexagonal La₂O₃(0001)", "sort": "an etchant's dissociation", "process": "chemical etching, by neutral molecules or atoms in a vacuum, with no ions, light or solvent", "equation": "the surface + CH₃Cl(g) → CH₃ (on 1 O) + Cl (on 2 La), with the surface's La57–O84 formed", "notation": "A star marks an atom that is bound to the rest of the solid, a dot a dangling bond, and (g) one molecule or atom in the gas.", "surface": "bare hexagonal La₂O₃(0001).", "molecules": ["CH₃Cl, chloromethane"], "series": [{"series": "A molecule breaks one of its bonds on a bare surface (the surface: bare hexagonal La₂O₃(0001))", "what_changes": "the etchant", "here": "CH₃Cl"}, {"series": "A molecule breaks one of its bonds on a bare surface (the etchant: CH₃Cl)", "what_changes": "the surface and its site", "here": "bare hexagonal La₂O₃(0001)"}], "method": {"slab": "The slab was cut from the bulk crystal, with 2 layers of five planes, of which the lowest is held. Its back is bare and relaxed. For this record DFT relaxed all but the 45 held atoms of the slab's 90 (La₃₆O₅₄), in a periodic cell of 11.79 by 11.79 Å at 120° (1.20 nm²) that is 27.5 Å high. The cell's sides and the held atoms' places were set beforehand, with our DFT code, another plane-wave PAW code.", "dft": "Plane-wave PAW DFT in VASP 6.6.1, with a cutoff of 500 eV, the Γ point alone, Gaussian smearing of 0.01 eV and a dipole correction. Each gas is one molecule in a box, at the same cutoff. The PAW datasets are VASP's C_GW_new, Cl_h, H_GW, La_GW and O_GW_new, whose projectors are applied in real space on slabs. Structures were converged on r²SCAN+rVV10's own forces, to 0.03 eV/Å unless a doubt says otherwise, by our optimiser, in which a learned potential only chooses the next point. Each energy is then a single point from a fresh start, with its total moment held at a whole number. Where a closed shell on a slab had orbitals that polarise easily, or a narrow gap, a start with opposed moments was tried too, and a triplet if that won, if the gap was narrow or, in r²SCAN+rVV10, if one atom had filled and empty levels close together. A molecule with a small gap was tried at other total moments. Other methods began from r²SCAN+rVV10's moments, and on a slab kept an open shell's total. The lowest state is given, and that search can miss a lower one. The values in HSE06-D3(BJ), rev-vdW-DF2 and RPBE are such single points on r²SCAN+rVV10's structures, and not those methods' own minima or saddles. RPBE has no dispersion term, so can put a state that dispersion binds, as it does a large adsorbed molecule, far too high. The values on a finer k-mesh are single points on the same structures. Short launches in RPBE start each run, seed its spins, and print the charges of r²SCAN+rVV10's orbitals, which they then hold still. Their energies and forces, of which VASP can warn, aren't used. HSE06's exact exchange is on VASP's coarser grid (PRECFOCK = Fast), which by an estimate puts about 1% of such cases off by 0.02 to 0.05 eV, or over 10% of a small value.", "search": "Paths were searched with the potential PET-MAD (PET-MAD-S 1.6, learned from r²SCAN without spin), with D3(BJ) added. From 1 choice of reacting atoms it relaxed 285 poses with the bonds half made, tried to climb from 5 of them to saddles, and drove the bonds from 30 other starts, and found 30 paths, repeats included. 3 of the lowest paths were then tried in DFT. The record gives one that runs downhill from the gas if there is one, and otherwise the lowest, preferring those without side reactions. Each saddle has a negative curvature in DFT, and was followed down on both sides. A lower path, or another reaction altogether, may exist. Any barrier between the gas and the path's start wasn't searched for in DFT. Beside those counts, a second search from 22 new starts, with another learned potential, offered DFT two further paths. The path that is given came from it. The lowest product was also sought by a second search, from new starts.", "zero_point_terms": "They are harmonic, from the vibrations of 14 atoms at and around the reacting bonds, with all the others held. DFT's are from central differences of 0.03 Å, which soften the turning of an X–H, so that a free H₂'s or HF's reads up to about 200i cm⁻¹. "}, "known_errors": ["This sort of step hasn't been checked against measurements. Where 17 saddles from the same search were set against experiments, mostly for small molecules on silicon and metals, r²SCAN+rVV10's energy from the gas was off by 0.38 eV on average (70% of their mean size), and too low in 16. These checks, and any counts of repeated searches, are from calculations in our DFT code, another code. The quickest 26 of 28 steps that were searched afresh in both codes had the same sort of outcome, though in one a search found only a part of the path. Their r²SCAN+rVV10 barriers and other energies differed by a mean 0.018 eV (under 2%), and by at most 0.05 eV but for two reaction energies (0.13 and 0.28 eV), whose searches probably found different products. The other 2 weren't compared.", "In a random 44 steps with a whole barrier, a harder search from another seed moved that by a mean 0.04 eV (3%), and lowered no highest saddle by over 0.05 eV, but in two it found only a barrier 0.3 or 0.5 eV (5 or 48%) higher. Of eight with a partial or stray path, it lowered one by 1.05 eV (75% of those barriers' mean). Of 11 with no barrier, it gave a saddle in one. ", "Energies are electronic ones, extrapolated to no smearing, with no zero-point, thermal or entropy terms and no spin–orbit coupling. They hold for this slab and coverage, and the slab's size wasn't varied for this case.", "The usual search tries only some starts, at nearby pairs of sites, so for a dissociation it can miss a much easier route, such as an attack from another side or by a farther atom."], "doubts": ["Some of these results are doubtful; see the notes after them."], "reacting_bonds": {"mechanism_searched": "One C–Cl bond parts. The halves were drawn towards open atoms of the surface, but are free to end anywhere, or to part further.", "site_and_mechanism": "with Cl drawn to La and C to O", "bonds_to_break": ["Cl95–C91"], "pairs_that_the_search_drew_together": ["La73–Cl95", "O82–C91"]}, "outcome": "One saddle was found on the path. The lowest product found with no other bond of the gas parted is CH₃ (on 1 O) + Cl (on 3 La).", "values": [{"quantity": "barrier", "definition": "The energy of the saddle less that of the path's start.", "eV": {"r²SCAN+rVV10": 1.99, "HSE06-D3(BJ)": 2.22, "rev-vdW-DF2": 1.89, "RPBE": 2.19, "r²SCAN+rVV10 on a finer k-mesh": 1.98}, "agreement": "The slab's 3 methods with dispersion span 0.33 eV, or 17% of r²SCAN+rVV10's value.", "zero_point_term_to_add_eV": {"r²SCAN+rVV10": -0.06}}, {"quantity": "saddle's energy from the gas", "definition": "The energy of the saddle less that of the reactants apart. It's negative where the saddle lies below the gas's level.", "eV": {"r²SCAN+rVV10": 1.55, "HSE06-D3(BJ)": 1.71, "rev-vdW-DF2": 1.5, "RPBE": 2.21, "r²SCAN+rVV10 on a finer k-mesh": 1.54}, "agreement": "The slab's 3 methods with dispersion agree on the sign, and span 0.21 eV, or 14% of r²SCAN+rVV10's value. RPBE, without dispersion, has the same sign as r²SCAN+rVV10.", "zero_point_term_to_add_eV": {"r²SCAN+rVV10": -0.03}}, {"quantity": "reverse barrier", "definition": "The energy of the saddle less that of the path's end.", "eV": {"r²SCAN+rVV10": 3.1, "HSE06-D3(BJ)": 3.44, "rev-vdW-DF2": 2.84, "RPBE": 2.89, "r²SCAN+rVV10 on a finer k-mesh": 3.11}, "agreement": "The slab's 3 methods with dispersion span 0.60 eV, or 19% of r²SCAN+rVV10's value.", "zero_point_term_to_add_eV": {"r²SCAN+rVV10": -0.08}}, {"quantity": "adsorption energy", "definition": "The energy of the path's start less that of the reactants apart. It's negative where the gas binds, before it reacts. Only places near the reacting sites were searched.", "eV": {"r²SCAN+rVV10": -0.44, "HSE06-D3(BJ)": -0.51, "rev-vdW-DF2": -0.39, "RPBE": 0.03, "r²SCAN+rVV10 on a finer k-mesh": -0.44}, "agreement": "The slab's 3 methods with dispersion agree on the sign, and span 0.12 eV, or 27% of r²SCAN+rVV10's value.", "zero_point_term_to_add_eV": {"r²SCAN+rVV10": 0.03}}, {"quantity": "reaction energy", "definition": "The energy of the path's end less that of the reactants apart. It's negative where the step releases energy. The product is the minimum in which this path ends, and may not be the lowest.", "eV": {"r²SCAN+rVV10": -1.55, "HSE06-D3(BJ)": -1.73, "rev-vdW-DF2": -1.34, "RPBE": -0.67, "r²SCAN+rVV10 on a finer k-mesh": -1.58}, "agreement": "The slab's 3 methods with dispersion agree on the sign, and span 0.39 eV, or 25% of r²SCAN+rVV10's value. RPBE, without dispersion, has the same sign as r²SCAN+rVV10.", "zero_point_term_to_add_eV": {"r²SCAN+rVV10": 0.05}}, {"quantity": "reaction energy to the lowest product found", "definition": "The energy of the same bond's splitting, to the lowest product of a separate search over sites and conformers, which a learned potential proposed and DFT relaxed. No path to that product was calculated. This case's series take this value. Its route or site: with Cl drawn to La and C to O. In it La73 is bonded to O84, O85, O67, O82, O64, O68 and Cl95; O82 is bonded to C91, La73, La74 and La79; C91 is bonded to H93, H92, H94 and O82; Cl95 is bonded to La76, La73 and La75. The lowest product also has La58–O85 and La60–O87 formed, which its energy includes.", "eV": {"r²SCAN+rVV10": -1.64, "HSE06-D3(BJ)": -1.84, "rev-vdW-DF2": -1.41, "RPBE": -0.67, "r²SCAN+rVV10 on a finer k-mesh": -1.67}, "agreement": "The slab's 3 methods with dispersion agree on the sign, and span 0.43 eV, or 26% of r²SCAN+rVV10's value. RPBE, without dispersion, has the same sign as r²SCAN+rVV10."}], "rate_constants": {"about": "log₁₀ of rates in s⁻¹ over one saddle at one site, by harmonic transition-state theory. Each takes its method's energies, and r²SCAN+rVV10's quantum vibrations of the atoms that the zero-point terms cover, with those under 50 cm⁻¹ raised to that. The spread is that of the methods with dispersion. It isn't the whole error, since tunnelling, other paths, anharmonic motion and the other atoms' entropy are left out. None is given where a barrier is too low for the theory, or from a molecule that the method binds by under 3kT. They haven't been checked against measurements, and aren't rates of growth or etching.", "tables": [{"of": "From the gas over the saddle. It's for a free site and an ideal gas at 1 Torr, and holds while adsorbed molecules mostly desorb again. None is given where they would mostly fill the site.", "rates": [{"celsius": 25, "log10_per_second": {"r²SCAN+rVV10": -23.6, "HSE06-D3(BJ)": -26.4, "rev-vdW-DF2": -22.8, "RPBE": -34.9}, "spread_in_decades": 3.6}, {"celsius": 250, "log10_per_second": {"r²SCAN+rVV10": -12.2, "HSE06-D3(BJ)": -13.7, "rev-vdW-DF2": -11.7, "RPBE": -18.6}, "spread_in_decades": 2.0}, {"celsius": 600, "log10_per_second": {"r²SCAN+rVV10": -5.9, "HSE06-D3(BJ)": -6.8, "rev-vdW-DF2": -5.6, "RPBE": -9.7}, "spread_in_decades": 1.2}]}, {"of": "From the path's start over the saddle. The molecule can desorb instead, so this doesn't rank gases by how readily they react.", "rates": [{"celsius": 25, "log10_per_second": {"r²SCAN+rVV10": -20.3, "HSE06-D3(BJ)": -24.2, "rev-vdW-DF2": -18.7, "RPBE": null}, "spread_in_decades": 5.5}, {"celsius": 250, "log10_per_second": {"r²SCAN+rVV10": -6.1, "HSE06-D3(BJ)": -8.4, "rev-vdW-DF2": -5.2, "RPBE": null}, "spread_in_decades": 3.2}, {"celsius": 600, "log10_per_second": {"r²SCAN+rVV10": 1.4, "HSE06-D3(BJ)": 0.1, "rev-vdW-DF2": 2.0, "RPBE": null}, "spread_in_decades": 1.9}]}, {"of": "Backwards from the path's end over the saddle.", "rates": [{"celsius": 25, "log10_per_second": {"r²SCAN+rVV10": -38.6, "HSE06-D3(BJ)": -44.3, "rev-vdW-DF2": -34.2, "RPBE": -35.0}, "spread_in_decades": 10.1}, {"celsius": 250, "log10_per_second": {"r²SCAN+rVV10": -16.4, "HSE06-D3(BJ)": -19.7, "rev-vdW-DF2": -13.9, "RPBE": -14.4}, "spread_in_decades": 5.8}, {"celsius": 600, "log10_per_second": {"r²SCAN+rVV10": -4.6, "HSE06-D3(BJ)": -6.5, "rev-vdW-DF2": -3.1, "RPBE": -3.3}, "spread_in_decades": 3.4}]}]}, "states": {"about": "All of these are r²SCAN+rVV10's, unless a key names another method. An atom's number is its place in the cell, and a bonded neighbour is any atom within about 1.3 times the sum of the covalent radii, which at a saddle can be a mere contact. Energies count from the surface before the step, with any arriving gas far away. An imaginary wavenumber is from DFT's curvature along a direction that the optimiser's model gave, so its size is roughly a lower limit. Stiff vibrations are the harmonic ones above 1300 cm⁻¹, of the atoms around the reacting bonds alone. A slab's gap and edges are those of the whole thin slab at its k-points, surface states and underside included, so they aren't the material's own. Where a molecule has no bound empty level, its LUMO is a state of its box. The dipole is the whole cell's, and is positive where its positive end is on top. Bader's charges are from VASP's smooth valence density, in basins that critic2 found, and in tests lay up to 0.23 e from those of our DFT code (about 6% of Si's, and 10% of H's). ", "in_order": [{"state": "the surface before the step", "is": "a minimum", "bonded_neighbours_Å": {"La73": "O84 2.35, O82 2.35, O85 2.35, O64 2.72, O68 2.72, O67 2.72", "O82": "La73 2.35, La79 2.35, La74 2.35"}, "bader_charges_e": {"La73": 2.08, "O82": -1.37}, "gap_eV": {"r²SCAN+rVV10": 4.46, "HSE06-D3(BJ)": 5.38}, "band_edges_from_the_vacuum_eV": {"r²SCAN+rVV10": {"highest_filled": -5.8, "lowest_empty": -1.34}, "HSE06-D3(BJ)": {"highest_filled": -6.45, "lowest_empty": -1.07}}, "dipole_e_Å": 0.01}, {"state": "the arriving gas", "is": "a molecule of CH₃Cl", "lengths_Å": {"Cl95–C91": 1.78}, "stiff_vibrations_per_cm": [1367, 1470, 1471, 3061, 3165, 3166], "bonded_neighbours_Å": {"C91": "H92 1.09, H93 1.09, H94 1.09, Cl95 1.78", "Cl95": "C91 1.78"}, "bader_charges_e": {"C91": 0.17, "Cl95": -0.28}, "homo_lumo_gap_eV": {"r²SCAN+rVV10": 7.01, "HSE06-D3(BJ)": 7.53}}, {"state": "the path's start", "is": "a minimum", "energy_eV": -0.44, "lengths_Å": {"Cl95–C91": 1.79, "La73–Cl95": 3.14, "O82–C91": 3.31}, "stiff_vibrations_per_cm": [1351, 1454, 1475, 3046, 3152, 3170], "bonded_neighbours_Å": {"La73": "O85 2.35, O84 2.35, O82 2.36, O64 2.75, O68 2.75, O67 2.76, Cl95 3.14", "O82": "La74 2.35, La79 2.35, La73 2.36", "C91": "H93 1.09, H94 1.09, H92 1.09, Cl95 1.79", "Cl95": "C91 1.79, La73 3.14"}, "bader_charges_e": {"La73": 2.08, "O82": -1.37, "C91": 0.07, "Cl95": -0.3, "sum over the atoms from the gas": 0.0}, "gap_eV": {"r²SCAN+rVV10": 4.46, "HSE06-D3(BJ)": 5.33}, "dipole_e_Å": 0.19}, {"state": "the saddle", "is": "a saddle", "energy_eV": 1.55, "lengths_Å": {"Cl95–C91": 2.45, "La73–Cl95": 3.01, "O82–C91": 2.26}, "imaginary_wavenumber_per_cm": 498, "stiff_vibrations_per_cm": [1408, 1440, 3113, 3271, 3293], "bonded_neighbours_Å": {"La73": "O85 2.33, O84 2.37, O82 2.45, O68 2.58, O64 2.77, O67 2.91, Cl95 3.01", "O82": "La74 2.36, La79 2.44, La73 2.45", "C91": "H93 1.08, H94 1.08, H92 1.08", "Cl95": "La73 3.01, La81 3.30"}, "bader_charges_e": {"La73": 2.09, "O82": -1.22, "C91": -0.01, "Cl95": -0.59, "sum over the atoms from the gas": -0.23}, "gap_eV": {"r²SCAN+rVV10": 1.73, "HSE06-D3(BJ)": 2.65}, "dipole_e_Å": 0.14, "other_bonds_since_the_reactants": "La57–O84 and La81–Cl95 formed"}, {"state": "the path's end", "is": "a minimum", "energy_eV": -1.55, "lengths_Å": {"Cl95–C91": 3.39, "La73–Cl95": 2.98, "O82–C91": 1.43}, "stiff_vibrations_per_cm": [1455, 1481, 1501, 2926, 2980, 3050], "bonded_neighbours_Å": {"La73": "O85 2.31, O84 2.36, O82 2.57, O68 2.59, O64 2.75, O67 2.90, Cl95 2.98", "O82": "C91 1.43, La74 2.49, La79 2.56, La73 2.57", "C91": "H93 1.10, H94 1.10, H92 1.10, O82 1.43, La74 3.08", "Cl95": "La81 2.97, La73 2.98"}, "bader_charges_e": {"La73": 2.1, "O82": -1.27, "C91": 0.5, "Cl95": -0.78, "sum over the atoms from the gas": -0.28}, "gap_eV": {"r²SCAN+rVV10": 4.24, "HSE06-D3(BJ)": 5.21}, "dipole_e_Å": -0.25, "other_bonds_since_the_reactants": "La57–O84, La74–C91 and La81–Cl95 formed"}]}, "structures": {"about": "Positions in Å of the reacting groups and the atoms that hold them, with the vacuum along +z. The minima and saddles are r²SCAN+rVV10's. The slab is periodic in its plane, so two bonded atoms may be printed a cell apart.", "the path's start": "O64 -0.03 0.02 14.17; O67 3.95 0.01 14.16; O68 1.95 3.41 14.17; La73 1.95 1.13 15.70; La74 0.00 4.55 15.64; La79 -1.97 1.13 15.67; La81 -0.02 -2.28 15.66; O82 -0.02 2.29 16.29; O84 1.96 -1.17 16.20; O85 3.92 2.28 16.27; C91 1.32 2.44 19.31; H92 0.50 2.75 18.67; H93 1.03 2.41 20.36; H94 2.20 3.06 19.17; Cl95 1.74 0.77 18.82", "the saddle": "O64 -0.20 0.20 14.20; O67 4.13 0.13 14.10; O68 1.89 3.31 14.23; La73 1.93 1.18 15.69; La74 -0.02 4.58 15.61; La79 -1.97 1.11 15.72; La81 -0.09 -2.29 15.70; O82 -0.04 2.39 16.49; O84 2.00 -1.18 15.59; O85 3.89 2.26 16.32; C91 -0.32 2.19 18.72; H92 -1.20 2.70 18.36; H93 -0.49 1.51 19.54; H94 0.59 2.76 18.75; Cl95 0.47 -0.02 18.03", "the path's end": "O64 -0.25 0.30 14.27; O67 4.19 0.18 14.11; O68 1.83 3.28 14.29; La73 1.95 1.12 15.71; La74 -0.02 4.63 15.60; La79 -2.04 1.08 15.73; La81 -0.07 -2.27 15.77; O82 -0.06 2.39 16.68; O84 2.01 -1.19 15.27; O85 3.87 2.25 16.34; C91 -0.12 2.76 18.05; H92 -1.01 3.39 18.25; H93 -0.17 1.88 18.70; H94 0.77 3.34 18.36; Cl95 0.84 -0.48 17.96"}, "notes_on_the_results": {"doubts": ["Another proposed path, which might be lower, came to nothing in DFT. A self-consistent calculation didn't converge."]}, "run_times": ["search for the step's paths with the learned potential PET-MAD and D3(BJ), 2 runs (95 atoms): 1,198 to 3,991 s each on 16 vCPUs (AMD EPYC).", "starts for a second search with the learned potential PET-MAD and D3(BJ), 2 runs (95 atoms): 136 to 244 s each on 8 vCPUs (AMD EPYC, Intel Xeon).", "searches for saddles and their ends with a learned potential, and not DFT, 2 runs (95 atoms): 27 to 37 s each on one shared H100.", "single points on a second search's paths with the learned potential PET-MAD and D3(BJ), 2 runs (95 atoms): 38 to 43 s each on 4 vCPUs (AMD EPYC, Intel Xeon).", "r²SCAN+rVV10 relaxation in VASP, with the learned potential PET-MAD choosing the steps, 10 runs (90 to 95 atoms): 754 to 4,615 s each on 32 vCPUs (AMD EPYC, Intel Xeon).", "r²SCAN+rVV10 single point in VASP, after a rough start in RPBE, 19 runs (90 to 95 atoms): 438 to 5,041 s each on 32 vCPUs (AMD EPYC, Intel Xeon).", "r²SCAN+rVV10 relaxation of a molecule in VASP, with the learned potential PET-MAD choosing the steps (5 atoms): 103 s on 8 vCPUs (AMD EPYC).", "r²SCAN+rVV10 single point of a molecule in VASP, after a rough start in RPBE, 2 runs (5 atoms): 35 to 135 s each on 8 vCPUs (AMD EPYC, Intel Xeon).", "r²SCAN+rVV10 search for saddles and their ends in VASP, with the learned potential PET-MAD choosing the steps, 2 runs (95 atoms): 10,569 to 86,607 s each on 32 vCPUs (AMD EPYC, Intel Xeon).", "search for the lowest product with the learned potential PET-MAD and D3(BJ) (95 atoms): 280 s on 16 vCPUs (AMD EPYC).", "rev-vdW-DF2 single point of a molecule in VASP, after a rough start in RPBE (5 atoms): 41 s on 8 vCPUs (AMD EPYC).", "RPBE single point of a molecule in VASP, after a rough start in RPBE (5 atoms): 19 s on 8 vCPUs (AMD EPYC).", "HSE06-D3(BJ) single point of a molecule in VASP, after a rough start in RPBE (5 atoms): 31 s on 8 vCPUs (AMD EPYC).", "rev-vdW-DF2 single point in VASP, after a rough start in RPBE, 7 runs (90 to 95 atoms): 579 to 1,684 s each on 16 vCPUs (AMD EPYC, Intel Xeon).", "RPBE single point in VASP, after a rough start in RPBE, 7 runs (90 to 95 atoms): 441 to 837 s each on 16 vCPUs (AMD EPYC, Intel Xeon).", "HSE06-D3(BJ) single point in VASP, after a rough start in RPBE, 7 runs (90 to 95 atoms): 943 to 9,390 s each on 32 vCPUs (AMD EPYC, Intel Xeon).", "r²SCAN+rVV10 force constants by finite differences in VASP, 6 runs (90 to 95 atoms): 11,502 to 15,924 s each on 32 vCPUs (AMD EPYC, Intel Xeon).", "r²SCAN+rVV10 force constants by finite differences in VASP (5 atoms): 600 s on 8 vCPUs (AMD EPYC).", "first guesses at the step's saddles with the learned potential PET-MAD and D3(BJ) (95 atoms): 243 s on 16 vCPUs (AMD EPYC).", "relaxations with a learned potential, and not DFT (95 atoms): 38 s on one shared H100.", "checks of the proposed structures with the learned potential PET-MAD and D3(BJ) (95 atoms): 39 s on 8 vCPUs (AMD EPYC)."]}